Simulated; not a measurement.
{"formula": "YScNi2Al", "space_group": "Imm2", "property": "surface energy and work function", "of": {"face": "(1 0 1)", "terminations": ["Al, with Sc at 0.75 Å beneath it as cut", "Y, with 2 Ni at 1.09 Å beneath it as cut"]}, "method": {"name": "r²SCAN on a slab", "program": "dft", "known_error": "In our r²SCAN tests, work functions were 0.2 eV too low on average and up to 0.7 (37 faces of 16 crystals), and five elements' mean surface energies within 21% of measurement; compounds' are untested."}, "notes": ["The slab has no spin, so any moment that Ni would take up at the face is left out.", "The surface stress is rough: in our test on one face of a metal, it went from 0.8 to 1.9 N/m with the mesh and the thickness.", "The cut breaks 12.7 Y–Al (3.09 to 3.16 Å), 12.7 Y–Sc (3.26 to 3.42 Å), 8.4 Ni–Al (2.49 Å), 8.4 Sc–Ni (2.90 Å), 8.4 Y–Ni (2.90 Å) and 4.2 Sc–Al (3.14 Å) bonds per nm², for the two new faces together.", "The slab's two sides differ, so its energy and stress are their means, and any pair of numbers is in the order of the terminations.", "The slab is bare and stoichiometric. A learned potential (PET-OMat) chose its cut and starting positions, from which r²SCAN relaxed it, with its middle held. A reconstruction may have been missed, and no other thickness was tried."], "structure": {"cell": {"a": 4.122, "b": 5.252, "c": 8.025}, "sites": [["Y", "2a", 0, 0, 0], ["Sc", "2a", 0, 0, 0.4063], ["Ni", "4d", 0, 0.2676, 0.703], ["Al", "2b", 0, 0.5, 0.2022]], "relaxed_in": "r²SCAN", "starting_structure": "a calculated one from the Open Quantum Materials Database", "slab": {"atoms": 20, "thickness_A": 14.7, "surface_cell": {"a": 5.22, "b": 5.22, "gamma": 119.6}}}, "values": {"mean_surface_energy_J_per_m2": 1.72, "work_function_eV": [3.89, 2.5], "mean_tensile_surface_stress_averaged_over_directions_N_per_m": 1.7, "outer_atoms_move_out_from_slab_middle_A": [{"Al": -0.2}, {"Y": -0.09}]}, "ground_state": {"method": "r²SCAN", "program": "dft", "energy_above_hull_meV_per_atom": 20, "magnetic_order": "none"}, "notes_on_the_results": {"notes": ["Another cut of this face gives 1.71 J/m², as the mean of its two sides."]}, "run_times": {"this_property": ["The learned potential PET-OMat, first guess at the structure, which DFT may not use (5 atoms): 9 s on 4 vCPUs (AMD EPYC).", "The learned potential PET-OMat, screening and relaxations of candidate slabs, 3 runs (at most 112 atoms): from 34 s (1 face) to 3.9 min (12 faces) on 16 vCPUs, summing to 5.1 min.", "r²SCAN relaxation in a fixed cell, 5 runs (cell with vacuum): from 47 s (20 atoms, 63 k-points, 5 steps) to 2.5 min (40 atoms, 36 k-points, 5 steps) on 16 vCPUs (Intel Xeon), summing to 6.8 min.", "r²SCAN single point, 8 runs: from 44 s (10 atoms, 1,428 k-points) to 2.8 min (40 atoms, 66 k-points, cell with vacuum) on 16 vCPUs, summing to 11 min.", "r²SCAN single point, 2 runs (5 atoms): 56 s (2,178 k-points) and 2.2 min (2,618 k-points) on 4 vCPUs (Intel Xeon).", "Together these used 6.2 vCPU-hours.", "These runs were for 5 cuts of its faces together."]}}